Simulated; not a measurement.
{"formula": "Sc8IrPd2", "space_group": "C2/m", "property": "Mössbauer parameters", "of": {"nucleus": "193Ir"}, "method": {"name": "r²SCAN", "program": "dft", "known_error": "These runs use's own PAW data, which differ from the ground state's."}, "notes": ["Spin–orbit coupling is left out, which can move the gradients at and beside Ir. In our tests it moved some heavy elements' by next to nothing, and Bi's in Bi₂Se₃ by over half."], "values": {"sites": {"Ir": {"isomer_shift_mm_per_s": 2.42, "quadrupole_splitting_mm_per_s": -2.39, "Vzz_1e21_V_per_m2": -14.7, "asymmetry": 0.59, "Vzz_axis": "along b"}}}, "structure": {"cell": {"a": 15.895, "b": 4.765, "c": 6.384, "beta": 109.37}, "sites": [["Sc", "4i", 0.0963, 0, 0.4412], ["Sc", "4i", 0.166, 0, 0.9638], ["Sc", "4i", 0.3041, 0, 0.7036], ["Sc", "4i", 0.4705, 0, 0.2072], ["Ir", "2a", 0, 0, 0], ["Pd", "4i", 0.3182, 0, 0.3061]], "relaxed_in": "r²SCAN", "starting_structure": "a calculated one from the Alexandria database"}, "ground_state": {"method": "r²SCAN", "program": "dft", "energy_above_hull_meV_per_atom": 18, "magnetic_order": "none"}, "notes_on_the_results": {"notes": ["The parameters are for atoms at rest. Velocities are for the γ ray of 73 keV. The splitting has the sign of eQVzz, for the ground level's tabulated quadrupole moment Q of +751 mb (Stone, IAEA, INDC(NDS)-0833, 2021).", "By Löwdin's projections in the DFT code, Ir's d orbitals hold 8.10 electrons, and dxy + dx²−y² − (dxz + dyz)/2 − dz² is −0.03, with z along the axis of Vzz. These counts move charge from anions to cations, so they compare only between sites with like neighbours, and to about 0.03 electron. A positive imbalance makes Vzz more positive, but uneven p orbitals, which aren't counted, often outweigh it.", "The isomer shift is against Ir metal, from the density at the nucleus by a straight line that is fitted to the measured shifts of 7 sites. So few sites make the known error itself unsure, and five of them are complex ions, which we calculated in salts of our own choice."]}, "run_times": {"this_property": ["r²SCAN single point with electric field gradients (11 atoms, 960 k-points): 1.7 min on 4 vCPUs (Intel Xeon).", "r²SCAN single point with electric field gradients on a coarser k-mesh as a check (11 atoms, 432 k-points): 46 s on 4 vCPUs (Intel Xeon).", "r²SCAN single point (11 atoms, 432 k-points): 21 s on 16 vCPUs (AMD EPYC).", "Together these used 16 vCPU-minutes."]}}